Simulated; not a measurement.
{"formula": "Cs2GeP2", "space_group": "Ibam", "property": "band gap", "method": {"name": "HSE06, without phonons or spin–orbit coupling, but for the values that name the coupling", "program": "dft", "known_error": "In our tests on 150 semiconductors to which it gave 1 to 4 eV, HSE06 missed the measured gap by 0.3 eV on average, and was up to about 1 eV too narrow in ionic ones."}, "notes": ["HSE06's band edges were sought on its k-mesh, at points where the ground state's bands lie at or near their edges, and where its own levels pointed to a narrower gap. So a place that symmetry doesn't fix is usually taken from those bands, and is only rough.", "Coordinates of k are in the reciprocal axes of the conventional cell."], "structure": {"cell": {"a": 7.416, "b": 14.221, "c": 6.367}, "sites": [["Cs", "8j", 0.1633, 0.3519, 0], ["Ge", "4a", 0, 0, 0.25], ["P", "8j", 0.1587, 0.0903, 0]], "relaxed_in": "r²SCAN+rVV10", "starting_structure": "a calculated one from the Alexandria database"}, "values": {"band_gap_eV": 1.91, "gap_type": "indirect", "valence_top_at": "zone-boundary point k = (0, 1, 0)", "conduction_bottom_at": "near k = (0.33, 0, 0.36)", "least_direct_gap_eV": 2.39, "least_direct_gap_at": "near k = (0.31, 0, 0.31)", "band_gap_with_spin_orbit_eV": 1.91}, "ground_state": {"method": "r²SCAN+rVV10", "program": "dft", "energy_above_hull_meV_per_atom": 0, "band_gap_eV": 1.39, "magnetic_order": "none"}, "notes_on_the_results": {"notes": ["Spin–orbit coupling doesn't change the gap in r²SCAN on this structure, and so is taken not to change HSE06's."]}, "run_times": {"this_property": ["HSE06 single point with band energies (10 atoms, 48 k-points, bands at 6 k-points): 16 s on 16 vCPUs (AMD EPYC).", "r²SCAN single point, 2 runs (10 atoms): 4 s (32 k-points) and 11 s (120 k-points) on 4 vCPUs (AMD EPYC).", "r²SCAN single point with band energies, 2 runs (10 atoms, 32 k-points): 13 s (bands at 61 k-points) and 13 s (bands at 51 k-points) on 4 vCPUs (AMD EPYC).", "r²SCAN+SOC single point with band energies (10 atoms, 32 k-points, with a search for the band edges over many further k-points): 12 s on 16 vCPUs (AMD EPYC).", "Together these used 10 vCPU-minutes.", "Of these, the runs added for a study of the band edges with spin–orbit coupling (methods run: r²SCAN, r²SCAN+SOC) used 5.9 vCPU-minutes.", "A calculation may also rest on runs that weren't added for it."]}}